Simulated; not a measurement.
{"formula": "WMo2Te4Se2", "space_group": "P3m1", "property": "orbital make-up of the electronic states", "method": {"name": "r²SCAN+rVV10, with Löwdin's projections of the states", "program": "our DFT code", "known_error": "In our tests on 61 crystals, our DFT code and VASP agreed within 0.05 eV on a centre and 1 point on a share nine times in ten, but another choice of orbitals often changes a share by 10 to 60% of itself, and typically moves a centre by 0.1 eV, or by 0.3 for an early metal's d and 0.7 for a metal's p."}, "notes": ["Our DFT code projects the states on free atoms' orbitals, made orthogonal by Löwdin's method, and our own script averages over energy, so counts and shares are approximate.", "A shell's centre is the mean energy of the middle 80% of its filled states, over all its element's atoms, and its marks are the means around their 10% and 90% points. Its count includes its share of the bonds, so a formally empty shell has one too.", "Energies are from the valence-band top, and states are counted down to −17 eV. A shell may have gaps between its marks, so its centre is a mean and needn't be a level. Weight in a distant band can pull a mark far out, and the centre too.", "The shares of the highest filled and the lowest empty state are means over any states that are degenerate with them. Those within 0.3 eV can differ, since a flatter band nearby can outweigh that state.", "The rest of the states lies in shells that aren't named, such as most elements' outer s, or in no orbital, as between the atoms. Most metals' empty p shells aren't projected on, so their neighbours' counts and shares take in part of that weight.", "These states are calculated without spin–orbit coupling, which would split Se 4p, Te 5p and W 5d, and could mix or swap the make-up of the band edges.", "The remaining notes are on the crystal's structure and ground state.", "With spin–orbit coupling a gap in r²SCAN+rVV10 is usually too narrow, so it needn't be nearer the real one than the gap without."], "caution": "The crystal's structure or ground state is in some doubt; see the notes after the results.", "structure": {"cell": {"a": 3.457, "c": 21.42}, "sites": [["W", "1a", 0, 0, 0], ["Mo", "1b", "1/3", "2/3", 0.3167], ["Mo", "1b", "1/3", "2/3", 0.6646], ["Te", "1a", 0, 0, 0.5794], ["Te", "1a", 0, 0, 0.7499], ["Te", "1b", "1/3", "2/3", 0.0855], ["Te", "1b", "1/3", "2/3", 0.9144], ["Se", "1a", 0, 0, 0.2415], ["Se", "1a", 0, 0, 0.3919]], "relaxed_in": "r²SCAN+rVV10", "starting_structure": "a calculated one from the Alexandria database"}, "values": {"filled_shells": {"W 5d": {"electrons_per_atom": 5.2, "centre_eV": -2.43, "lower_mark_eV": -6.7, "upper_mark_eV": -0.5}, "Mo 4d": {"electrons_per_atom": 5.3, "centre_eV": -2.79, "lower_mark_eV": -6.8, "upper_mark_eV": -0.8}, "Te 5s": {"electrons_per_atom": 1.8, "centre_eV": -11.38, "lower_mark_eV": -12.7, "upper_mark_eV": -6.5}, "Te 5p": {"electrons_per_atom": 4.1, "centre_eV": -3.22, "lower_mark_eV": -5.6, "upper_mark_eV": -0.9}, "Se 4p": {"electrons_per_atom": 4.2, "centre_eV": -3.79, "lower_mark_eV": -5.8, "upper_mark_eV": -1.8}}, "shares_within_0.3_eV_of_the_valence_band_top_percent": {"W 5d": 40, "Mo 4d": 31, "Te 5p": 22, "Se 4p": 1, "Te 5s": 1, "the rest": 5}, "shares_within_0.3_eV_of_the_conduction_band_bottom_percent": {"Mo 4d": 84, "Se 4p": 10, "the rest": 6}, "shares_of_the_highest_filled_state_percent": {"W 5d": 67, "Te 5p": 16, "Mo 4d": 13, "the rest": 4}, "shares_of_the_lowest_empty_state_percent": {"Mo 4d": 84, "Se 4p": 9, "the rest": 7}}, "ground_state": {"method": "r²SCAN+rVV10", "program": "our DFT code", "energy_above_hull_meV_per_atom": 65, "magnetic_order": "none"}, "notes_on_the_results": {"notes": ["The remaining notes are on the crystal's structure and ground state.", "Another structure of this formula, one from the Materials Project in space group P3m1 too but with its atoms arranged differently, lies 24 meV per atom below the crystal.", "In r²SCAN+rVV10, a gap as narrow as this crystal's is often half the real one, or less."]}, "run_times": {"this_property": ["Our DFT code, r²SCAN+rVV10 single point with density of states (9 atoms, 300 k-points, 1,083-point k-mesh for the density of states): 46 s on 16 vCPUs (Intel Xeon)."]}}